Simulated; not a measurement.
{"formula": "SrB2Se4", "space_group": "R-3", "property": "electric field gradients and quadrupole couplings", "method": {"name": "r²SCAN+rVV10", "program": "dft", "known_error": "In our tests on 74 crystals, 83 quadrupole couplings of various elements lay typically 10% from the measured ones, and within 25% four times in five, though small ones can be far off."}, "notes": ["The gradients are for atoms at rest. Vzz is the tensor's principal value of largest size. A coupling is the size of eQVzz/h, for the isotope's tabulated quadrupole moment Q (Stone, IAEA, INDC(NDS)-0833, 2021). A site's number counts its element's sites in the structure's order.", "The remaining notes are on the crystal's structure and ground state.", "The gap in r²SCAN+rVV10 is typically 20 to 30% too narrow, by our tests."], "caution": "The crystal's structure or ground state is in some doubt; see the notes after the results.", "values": {"sites": {"Sr1": {"Vzz_1e21_V_per_m2": -3.32, "asymmetry": 0.0, "isotope": "87Sr", "quadrupole_coupling_size_MHz": 24.5, "highest_NQR_line_MHz": 4.08}, "Sr2": {"Vzz_1e21_V_per_m2": 1.79, "asymmetry": 0.0, "isotope": "87Sr", "quadrupole_coupling_size_MHz": 13.2, "highest_NQR_line_MHz": 2.2}, "B": {"Vzz_1e21_V_per_m2": 2.34, "asymmetry": 0.2, "Vzz_axis": "at 90° to its shortest bond (to Se)", "isotope": "11B", "quadrupole_coupling_size_MHz": 2.3, "highest_NQR_line_MHz": 1.16}, "Se1": {"Vzz_1e21_V_per_m2": 19.8, "asymmetry": 0.55}, "Se2": {"Vzz_1e21_V_per_m2": 20.6, "asymmetry": 0.39}}}, "structure": {"cell": {"a": 9.148, "c": 22.025}, "sites": [["Sr", "3a", 0, 0, 0], ["Sr", "6c", 0, 0, 0.1947], ["B", "18f", 0.0343, 0.2178, 0.5832], ["Se", "18f", 0.0369, 0.2361, 0.4121], ["Se", "18f", 0.0507, 0.2815, 0.9074]], "relaxed_in": "r²SCAN+rVV10", "starting_structure": "a guess, made by putting other elements into another crystal's structure, and relaxing or resizing it with learned potentials"}, "ground_state": {"method": "r²SCAN+rVV10", "program": "dft", "energy_above_hull_meV_per_atom": 53, "magnetic_order": "none"}, "notes_on_the_results": {"notes": ["By Löwdin's projections, B's p orbital along the axis of Vzz holds 0.61 electrons, and the two across it 0.85 each on average. These counts move charge from anions to cations, so they compare only between sites with like neighbours, and to about 0.03 electron. In our tests such counts followed large changes of a gradient, but not always those of about 10%.", "The remaining notes are on the crystal's structure and ground state.", "Another structure of this formula, one from our own calculations in space group Cccm, lies 52 meV per atom below the crystal."]}, "run_times": {"this_property": ["r²SCAN+rVV10 single point with electric field gradients (21 atoms, 4×4×4 k-mesh): 18 s on 16 vCPUs (Intel Xeon).", "r²SCAN+rVV10 single point (21 atoms, 4×4×4 k-mesh): 21 s on 16 vCPUs (Intel Xeon).", "Together these used 10 vCPU-minutes."]}}